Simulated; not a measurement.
{"formula": "Si2H6Se", "space_group": "P4_32_12", "property": "orbital make-up of the electronic states", "method": {"name": "r²SCAN+rVV10, with Löwdin's projections of the states", "program": "our DFT code", "known_error": "In our tests on 61 crystals, our DFT code and VASP agreed within 0.05 eV on a centre and 1 point on a share nine times in ten, but another choice of orbitals often changes a share by 10 to 60% of itself, and typically moves a centre by 0.1 eV, or by 0.3 for an early metal's d and 0.7 for a metal's p."}, "notes": ["Our DFT code projects the states on free atoms' orbitals, made orthogonal by Löwdin's method, and our own script averages over energy, so counts and shares are approximate.", "A shell's centre is the mean energy of the middle 80% of its filled states, over all its element's atoms, and its marks are the means around their 10% and 90% points. Its count includes its share of the bonds, so a formally empty shell has one too.", "Energies are from the valence-band top, and states are counted down to −12 eV, or −17 for Si 3p and Se 4p. A shell may have gaps between its marks, so its centre is a mean and needn't be a level. Weight in a distant band can pull a mark far out, and the centre too.", "The shares of the highest filled and the lowest empty state are means over any states that are degenerate with them. Those within 0.3 eV can differ, since a flatter band nearby can outweigh that state.", "The rest of the states lies in shells that aren't named, such as most elements' outer s, or in no orbital, as between the atoms.", "These states are calculated without spin–orbit coupling, which would split Se 4p.", "The remaining notes are on the crystal's structure and ground state.", "In a crystal of molecules, the gap in r²SCAN+rVV10 was typically 35 to 45% narrower than by G₀W₀ in our tests."], "structure": {"cell": {"a": 8.152, "c": 15.261}, "sites": [["Si", "8b", 0.0972, 0.2642, 0.1468], ["Si", "8b", 0.1607, 0.275, 0.6607], ["H", "8b", 0.0592, 0.756, 0.695], ["H", "8b", 0.0305, 0.3929, 0.6861], ["H", "8b", 0.1057, 0.0936, 0.338], ["H", "8b", 0.1033, 0.1569, 0.8853], ["H", "8b", 0.0842, 0.3848, 0.0747], ["H", "8b", 0.1827, 0.732, 0.3245], ["Se", "8b", 0.1268, 0.7879, 0.9913]], "relaxed_in": "r²SCAN+rVV10", "starting_structure": "a measured one from the Crystallography Open Database"}, "values": {"filled_shells": {"Si 3p": {"electrons_per_atom": 2.4, "centre_eV": -3.24, "lower_mark_eV": null, "upper_mark_eV": -2.0}, "H 1s": {"electrons_per_atom": 1.1, "centre_eV": -3.93, "lower_mark_eV": -7.9, "upper_mark_eV": -1.8}, "Se 4p": {"electrons_per_atom": 4.5, "centre_eV": -1.64, "lower_mark_eV": -4.9, "upper_mark_eV": -0.2}}, "shares_within_0.3_eV_of_the_valence_band_top_percent": {"Se 4p": 84, "H 1s": 13, "Si 3p": 1, "the rest": 3}, "shares_within_0.3_eV_of_the_conduction_band_bottom_percent": {"Si 3p": 50, "Se 4p": 14, "H 1s": 8, "the rest": 28}, "shares_of_the_highest_filled_state_percent": {"Se 4p": 86, "H 1s": 11, "the rest": 2}, "shares_of_the_lowest_empty_state_percent": {"Si 3p": 52, "Se 4p": 15, "H 1s": 3, "the rest": 31}}, "ground_state": {"method": "r²SCAN+rVV10", "program": "our DFT code", "energy_above_hull_meV_per_atom": 0, "magnetic_order": "none"}, "notes_on_the_results": {"notes": ["Part of Si 3p lies far down, among the s bands, which pull its lower mark down to −6.5 eV, so that isn't given as a value.", "The remaining notes are on the crystal's structure and ground state.", "Its volume ends 6% smaller than in the measured structure from which it began. The calculation leaves out thermal and zero-point expansion."]}, "run_times": {"this_property": ["Our DFT code, r²SCAN+rVV10 single point with density of states (72 atoms, 3×3×3 k-mesh, 196-point k-mesh for the density of states): 3.7 min on 16 vCPUs (Intel Xeon)."]}}